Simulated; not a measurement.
{"formula": "MgGa4O7", "space_group": "C2/c", "property": "spin–orbit splittings at the band edges", "method": {"name": "r²SCAN with spin–orbit coupling", "program": "dft", "known_error": "In our tests on 11 semiconductors with no atom heavier than tellurium, r²SCAN's split-off energies were typically 5% under the measured ones (in Carrier and Wei, arXiv:cond-mat/0403409), while its gaps are usually too narrow, and its spin splittings have had only one test against measurement (Sakano et al., arXiv:1205.3005)."}, "notes": ["The bands, and so the gap, were made self-consistent with spin–orbit coupling, with no atom moved.", "The crystal has an inversion, which with time reversal keeps every level twofold, so no band's spins are split.", "The remaining notes are on the crystal's structure and ground state.", "The gap in r²SCAN is typically 20 to 30% too narrow, by our tests."], "structure": {"cell": {"a": 12.581, "b": 8.856, "c": 5.471, "beta": 104.97}, "sites": [["Mg", "4e", 0, 0.2194, 0.25], ["Ga", "8f", 0.1212, 0.4359, 0.7133], ["Ga", "8f", 0.1465, 0.0836, 0.8319], ["O", "4e", 0, 0.4541, 0.25], ["O", "8f", 0.1014, 0.2414, 0.6141], ["O", "8f", 0.1053, 0.0849, 0.1302], ["O", "8f", 0.1994, 0.4364, 0.0553]], "relaxed_in": "r²SCAN", "starting_structure": "a guess, made by putting other elements into another crystal's structure, and relaxing or resizing it with learned potentials"}, "values": {"r²SCAN_gap_without_the_coupling_eV": 3.36, "r²SCAN_gap_with_the_coupling_eV": 3.36, "valence_top_at": "Γ", "conduction_bottom_at": "Γ", "valence_spin_splitting_meV": 0, "valence_spin_splitting_coefficient_α_eV_Å": 0, "conduction_spin_splitting_meV": 0, "conduction_spin_splitting_coefficient_α_eV_Å": 0}, "ground_state": {"method": "r²SCAN", "program": "dft", "energy_above_hull_meV_per_atom": 41, "magnetic_order": "none"}, "notes_on_the_results": {"notes": ["Without the coupling, neither edge is a threefold level that lies clear of the other bands, so no split-off energy is given."]}, "run_times": {"this_property": ["r²SCAN+SOC single point with band energies (24 atoms, 36 k-points, with a search for the band edges over many further k-points): 24 s on 16 vCPUs (AMD EPYC)."]}}